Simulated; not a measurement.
{"molecule": "GaH3(CO)", "what": "The cross section and rate for the ionisation of carbonyltrihydridogallium by electrons, with its polarisability, in the gas", "formula": "CH3GaO", "ligands": {"CO": "carbonyl"}, "about": "Each species is calculated as one molecule in vacuum, in its lowest form found. Molecules are chosen to fill series, and some have never been made.", "series": ["The ions of MH3(CO), in the gas", "The ions of Ga(CO)X3, in the gas", "The ions of GaH3L (L neutral), in the gas"], "method": {"structure": "The lowest form found of the neutral, a singlet, from starts that the learned potential OrbMol-v2 proposed. It was relaxed in ωB97X-D3(BJ), in PySCF.", "cross_section": "The binary-encounter-Bethe (BEB) model of Kim and Rudd (Phys. Rev. A 50, 3954), a formula with no fitted constant, on the binding and kinetic energies of Hartree–Fock orbitals from PySCF 2.15.1. Those are in def2-TZVP. The level with the largest share (100%) of the orbital that ωB97X-D3(BJ)'s ion lacks is moved to ωB97M-V's vertical ionisation energy, as is any that lies above that, and the others keep Hartree–Fock's energies, which are often too deep. The rates depend strongly on those levels, so they're rougher than the peak. It's the total over all the ions that a collision gives, but leaves out excitation followed by autoionisation. Orbitals of like energies are listed together. Atoms beyond Ne have that basis uncontracted, and SBKJC core potentials, after Huo and Kim (Chem. Phys. Lett. 319, 576). Ionisation from those cores is left out.", "on_G₀W₀'s_levels": "The same sum, on ωB97X-D3(BJ)'s orbitals in that basis, with their binding energies from PySCF's G₀W₀ (density-fitted, by analytic continuation), and with no level moved. Each estimates a band of the photoelectron spectrum, without spin–orbit coupling, though beyond about 20 eV a real band often breaks up into satellites. Levels that DFT puts deeper than 40 eV only keep DFT's energies, and are marked so. A level's make-up is Löwdin's, in the free atoms' orbitals.", "dipole_and_polarisability": "ωB97M-V without its VV10 term, in PySCF, with all electrons in x2c-TZVPPall and diffuse functions. The polarisability is the electronic part alone, from the dipole in small static fields."}, "checks_against_measurements": ["On 13 measured peak cross sections of main-group molecules (etchants, CO2 and halides of Si, Ga, Ge and Sn), BEB on Hartree–Fock's levels is off by a mean of 1.54 Å² (20.6%), and it misses the limits that were set beforehand (20% in values, 50% in their differences, and 85% of those with the right sign). Its mean signed error is -9.8%, and its largest is 3.71 Å². Its differences between related molecules are 38% off, and 10 of the 11 that are clearly not zero have the right sign. On those 13, BEB on G₀W₀'s levels is off by 22.7%, and misses the limits too. On 7 more (alcohols, oxides of nitrogen and C2H2), which are too few to judge, the two are off by 12.5% and 20.6%, or 16.1% and 19.5% with a rough value for SiMe4.", "The rates, and the cross sections away from the peak, aren't checked.", "On 240 measured photoelectron bands up to 20 eV, of 50 small closed-shell molecules with no metal (matched in order), G₀W₀ is off by a mean of 0.24 eV (1.6%) and at most 1.0 eV, which passes the limit of 3% that was set beforehand. On 58 measured first bands of closed shells, many with heavy atoms, G₀W₀ is off by a mean of 0.15 eV (1.3%) and at most 0.5 eV, which passes the limit of 3% that was set beforehand. Radicals' aren't checked.", "On 16 measured polarisabilities (of hydrides, halides, three metallocenes and OsO4), ωB97M-V is off by a mean of 0.31 Å³ (3.6%), which passes the limit of 6% that was set beforehand, as do its trends. It had no case like this one, so this counts as unchecked."], "vertical_ionisation_energy_eV": {"ωB97M-V": 10.82, "PBE0-D3(BJ)": 10.62, "r²SCAN-D4": 10.55, "B2GP-PLYP-D3(BJ)": 10.72, "CCSD(T)": 10.82}, "Hartree–Fock_orbitals_[binding_eV,kinetic_eV,electrons]": [[11.4, 20.7, 4, "moved to the ionisation energy"], [14.7, 30.4, 2], [18.7, 54.2, 4], [18.8, 33.3, 2], [23.2, 71.5, 2], [31.5, 350.6, 10], [42.8, 79.0, 2], [122.7, 166.8, 6], [178.6, 88.6, 2], [310.7, 436.2, 2], [563.7, 794.4, 2]], "BEB_cross_section_Å²": {"12 eV": 0.327, "15 eV": 1.16, "20 eV": 2.52, "30 eV": 4.65, "50 eV": 6.41, "70 eV": 6.84, "100 eV": 6.74, "200 eV": 5.56, "500 eV": 3.5, "1000 eV": 2.22}, "its_peak": {"eV": 78, "Å²": 6.86}, "BEB_rate_coefficient_for_Maxwellian_electrons_m³_per_s": {"kT = 2 eV": {"value": 1.7e-16, "with_the_methods'_highest_and_lowest_ionisation_energies": [1.7e-16, 2.1e-16]}, "kT = 3 eV": {"value": 1.4e-15, "with_the_methods'_highest_and_lowest_ionisation_energies": [1.4e-15, 1.6e-15]}, "kT = 5 eV": {"value": 9.3e-15, "with_the_methods'_highest_and_lowest_ionisation_energies": [9.3e-15, 1e-14]}, "kT = 10 eV": {"value": 4.8e-14, "with_the_methods'_highest_and_lowest_ionisation_energies": [4.8e-14, 5e-14]}}, "on_G₀W₀'s_levels": {"G₀W₀_levels_[binding_eV,kinetic_eV,electrons,make-up]": [[10.9, 22.9, 4, "61% H 1s, 34% Ga 4p"], [13.8, 37.3, 2, "31% H 1s, 22% Ga 4s"], [17.2, 32.2, 2, "27% Ga 4s, 21% C 2p"], [18.0, 55.7, 4, "70% O 2p, 27% C 2p"], [20.8, 71.5, 2, "58% O 2p, 21% O 2s"], [25.8, 351.6, 10, "99% Ga 3d"], [37.1, 80.3, 2, "57% O 2s"], [104.8, 165.7, 6, "100% Ga 3p", "DFT's"], [155.6, 87.9, 2, "99% Ga 3s", "DFT's"], [284.2, 435.4, 2, "99% C 1s", "DFT's"], [527.0, 793.7, 2, "100% O 1s", "DFT's"]], "BEB_cross_section_Å²": {"12 eV": 0.273, "15 eV": 1.1, "20 eV": 2.53, "30 eV": 4.8, "50 eV": 6.72, "70 eV": 7.21, "100 eV": 7.14, "200 eV": 5.97, "500 eV": 3.8, "1000 eV": 2.42}, "its_peak": {"eV": 80, "Å²": 7.25}, "BEB_rate_coefficient_for_Maxwellian_electrons_m³_per_s": {"kT = 2 eV": 1.6e-16, "kT = 3 eV": 1.4e-15, "kT = 5 eV": 9.2e-15, "kT = 10 eV": 4.9e-14}, "agreement": "Its first level, at 10.93 eV, is 1% above ωB97M-V's vertical ionisation energy without its spin–orbit shift. Its peak is 6% above that on Hartree–Fock's levels, and its rate at kT = 3 eV is 5% below theirs."}, "in_ωB97M-V": {"dipole_moment_D": 1.82, "mean_polarisability_Å³": 7.18}, "atoms_in_ωB97X-D3(BJ)_Å": "Ga 0.000 0.000 0.000; H 0.851 -0.931 -0.932; H 0.168 1.556 -0.106; H -0.715 -0.613 1.254; C -1.882 -0.068 -1.336; O -2.796 -0.097 -1.984", "run_times": ["ωB97X-D3(BJ) relaxations of a neutral species, with its vibrations, and its single points in four functionals and with spin–orbit coupling, and its ions at that structure, its Hartree–Fock orbitals and its dipole in small fields, in PySCF (6 atoms): 149 s on 4 vCPUs (AMD EPYC).", "ωB97X-D3(BJ) single points of a neutral and its cation, with the neutral's Hartree–Fock orbitals and G0W0 levels, in PySCF (6 atoms): 39 s on 4 vCPUs (AMD EPYC)."]}